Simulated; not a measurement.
{"formula": "Sr2Sb2O7", "space_group": "Imma", "property": "quasiparticle band gap", "method": {"name": "G₀W₀ from r²SCAN, without phonons or spin–orbit coupling, but for the values that name the coupling", "program": "dft", "known_error": "In our tests on 25 oxides such as SnO₂, CaO and LaAlO₃, G₀W₀ from r²SCAN missed 12 measured band gaps by 0.4 eV on average, either way, and lay 0.3 above 13 edges of absorption."}, "notes": ["For the gap with spin–orbit coupling, each band edge is moved as the coupling moves it in r²SCAN.", "Excitons absorb light below this gap: by some tens of meV in a covalent semiconductor, by up to several tenths of an eV in an oxide, and by 1 to 4 eV where molecular ions or separate groups, such as NO₂⁻ or VO₄³⁻, hold them.", "The DFT code gives the quasiparticle levels, and our own scripts extrapolate them in plane waves and k-points and interpolate them onto a denser mesh of k-points.", "Coordinates of k are in the reciprocal axes of the conventional cell."], "structure": {"cell": {"a": 7.483, "b": 10.4, "c": 7.713}, "sites": [["Sr", "4a", 0, 0, 0], ["Sr", "4c", 0.25, 0.25, 0.25], ["Sb", "4b", 0, 0, 0.5], ["Sb", "4d", 0.25, 0.25, 0.75], ["O", "4e", 0, 0.25, 0.8467], ["O", "8h", 0, 0.0913, 0.2819], ["O", "16j", 0.203, 0.1188, 0.5695]], "relaxed_in": "r²SCAN", "starting_structure": "a calculated one from the Materials Project"}, "values": {"band_gap_eV": 4.05, "gap_type": "indirect", "valence_top_at": "zone-boundary point k = (0.5, 0, 0.5)", "conduction_bottom_at": "Γ", "least_direct_gap_eV": 4.36, "least_direct_gap_at": "near k = (0, 0, 0.08)", "numerical_error_eV": 0.07, "quasiparticle_weight_at_valence_top": 0.77, "quasiparticle_weight_at_conduction_bottom": 0.83, "gap_between_the_same_states_in_r²SCAN_eV": 2.3, "gap_between_the_same_states_with_bare_exchange_eV": 11.6, "band_gap_with_spin_orbit_eV": 4.05, "least_direct_gap_with_spin_orbit_eV": 4.36}, "measured": ["Measured: band gap 4.0 eV (weberite).", "Measured: band gap 3.86 eV (powder, UV-vis diffuse reflectance)."], "ground_state": {"method": "r²SCAN", "program": "dft", "energy_above_hull_meV_per_atom": 0, "band_gap_eV": 2.3, "band_gap_with_spin_orbit_eV": 2.31, "magnetic_order": "none"}, "notes_on_the_results": {"notes": ["On 16 k-points, with the screening and the empty bands cut off at 100 eV, G₀W₀'s gap is an unconverged 3.77 eV. Extrapolating the mesh, from 8 and 16 points, changes that by 0.00 eV. Extrapolating the basis, by runs with harder PAW files and cutoffs of up to 260 eV on a coarser mesh, and by a remainder that is fitted to higher cutoffs in small cells, changes it by +0.28 eV. The numerical error is about ±0.07 eV, mostly from the basis.", "Spin–orbit coupling changes r²SCAN's gap by under 0.02 eV."]}, "run_times": {"this_property": ["G₀W₀@r²SCAN quasiparticle energies with their ground state, 3 runs (22 atoms): from 23 s (4 k-points, 774 bands, 100 eV screening cutoff) to 64 s (2×2×2 k-mesh, 774 bands, 100 eV screening cutoff) on 4 vCPUs, summing to 2.2 min.", "G₀W₀@r²SCAN quasiparticle energies with their ground state, 2 runs (22 atoms): 24 s (16 k-points, 774 bands, 100 eV screening cutoff) and 27 s (4 k-points, 1,548 bands, 165 eV screening cutoff) on 16 vCPUs.", "G₀W₀@r²SCAN quasiparticle energies with their ground state (22 atoms, 4 k-points, 2,961 bands, 260 eV screening cutoff): 1.7 min on 60 vCPUs (Intel Xeon).", "r²SCAN single point with band energies, 2 runs (22 atoms, 3×3×3 k-mesh, bands at 1 k-point): 5 to 7 s each on 4 vCPUs.", "r²SCAN+SOC single point with band energies (22 atoms, 3×3×3 k-mesh, with a search for the band edges over many further k-points): 17 s on 16 vCPUs (Intel Xeon).", "Together these used 2.1 vCPU-hours."]}}